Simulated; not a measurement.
{"formula": "CuRh3O6", "space_group": "R3", "property": "relaxed structure and formation energy", "method": {"name": "r²SCAN+U (U = 3 eV on Cu)", "program": "dft", "known_error": "On oxides, oxysalts and halides of mono- and divalent Cu in our tests, each left out of the fit of its elements' energies, it missed measured formation enthalpies by 0.02 eV per atom on average. Its competing phases and elements may have used any of our builds. Put on one zero, their energies agreed within 0.13 meV per atom in nine of ten, but about one magnetic run in fifty ended in another state."}, "notes": ["A learned potential took the relaxation's first steps, and DFT finished it. No distortion of lower symmetry was looked for, except any that an order of spins or orbitals brings, so the crystal may be unstable against one.", "The hull is built from a list of measured and predicted phases of these elements, in the same method. Most of those were relaxed by a learned potential and then loosely by DFT, which in a few left the potential's cell as it was.", "The energies of the metals with a U, and of O₂, F₂ and Cl₂, each have a shift that is fitted to measured formation enthalpies.", "A label such as Rh1 counts that element's sites, in the structure's order.", "The formation energy is relative to Cu's fitted energy, fcc Rh and O₂'s fitted energy.", "Our list of phases has no other structure of this formula, so none was compared.", "r²SCAN+U can choose the wrong magnetic order, or give one to a crystal that really has none."], "caution": "Some of these results are doubtful; see the notes after them.", "structure": {"cell": {"a": 5.105, "c": 13.781}, "sites": [["Cu", "3a", 0, 0, 0], ["Rh", "3a", 0, 0, 0.2015], ["Rh", "3a", 0, 0, 0.5089], ["Rh", "3a", 0, 0, 0.7064], ["O", "9b", 0.0015, 0.6949, 0.1073], ["O", "9b", 0.0356, 0.3642, 0.2728]], "relaxed_in": "r²SCAN+U (U = 3 eV on Cu)", "before_relaxation": {"source": "a calculated one from the Alexandria database", "space_group": "R3", "cell": {"a": 5.184, "c": 13.936}, "sites": [["Cu", "3a", 0, 0, 0], ["Rh", "3a", 0, 0, 0.2039], ["Rh", "3a", 0, 0, 0.5114], ["Rh", "3a", 0, 0, 0.7095], ["O", "9b", 0.0018, 0.6941, 0.1097], ["O", "9b", 0.0347, 0.3632, 0.2752]]}}, "values": {"formation_energy_eV_per_atom": -0.911, "energy_above_hull_meV_per_atom": 75, "band_gap_eV": 0.0, "states_at_fermi_level_per_eV_per_atom": 0.19, "unenhanced_sommerfeld_coefficient_mJ_per_K2_per_mol_of_atoms": 0.44, "density_g_per_cm3": 7.5, "volume_Å3_per_atom": 10.37, "magnetic_order": "ferromagnetic", "kind_of_order_is_decided_in_this_method": true, "net_moment_μB_per_formula_unit": 2.0, "dimensions_of_bonding": 3, "is_polar": true, "nearest_neighbours_Å": {"Cu–O": 1.99, "Rh–O": 2.0}, "neighbours": {"Cu": "6 O (3 at 1.99 and 3 at 2.15 Å) [CuO₆ octahedron, angles 78 to 104°]", "Rh1": "6 O at 2.03 Å [RhO₆ octahedron, angles 84 to 99°]", "Rh2": "6 O (3 at 2.00 and 3 at 2.04 Å) [RhO₆ octahedron, angles 81 to 100°]", "Rh3": "6 O (3 at 2.01 and 3 at 2.06 Å) [RhO₆ octahedron, angles 80 to 100°]", "O1": "3 Rh (1 at 2.00, 1 at 2.01 and 1 at 2.03 Å) and 1 Cu at 2.15 Å", "O2": "1 Cu at 1.99 Å and 3 Rh (1 at 2.03, 1 at 2.04 and 1 at 2.06 Å)"}, "shortest_distances_of_other_pairs_Å": {"Rh–Rh": 2.72, "Cu–Rh": 2.78}, "lowest_mixture_of_other_formulas": [{"formula": "RhO2", "space_group": "P4_2/mnm", "share_of_atoms": 0.6, "formation_energy_eV_per_atom": -1.055, "structure_is_from": "the Materials Project"}, {"formula": "CuRhO2", "space_group": "R-3m", "share_of_atoms": 0.4, "formation_energy_eV_per_atom": -0.882, "structure_is_from": "the Materials Project"}], "energy_above_that_mixture_meV_per_atom": 75}, "notes_on_the_results": {"notes": ["The states at the Fermi level are averaged over about 0.1 eV. Its bands overlap so little that this average may be what gives it most of them, so they and the Sommerfeld coefficient are only rough.", "Through its 6 O, Cu shares a face with 1 Rh, edges with 3 Rh, and corners with 9 Rh. Through its 6 O, Rh1 shares a face with 1 Cu, edges with 3 Rh, and corners with 3 Cu and 6 Rh (Rh–O–Rh 132 to 135°). Through its 6 O, Rh2 shares a face with 1 Rh, edges with 3 Rh, and corners with 6 Cu and 3 Rh (Rh–O–Rh 121°). Through its 6 O, Rh3 shares a face with 1 Rh, edges with 3 Cu, and corners with 9 Rh (Rh–O–Rh 121 to 135°).", "The Cu and Rh ions lie on a symmetry axis and, by a rough count from the net moment, may have their d level partly filled, and no run started from a Jahn–Teller distortion that alternates from ion to ion. So r²SCAN+U could have missed a gap that needs such a distortion, or an order of the orbitals or charges.", "Occupations of the d shells' natural orbitals, out of 1 for each spin, with U = 3 eV on Cu: Cu, majority 1.00 × 3, 0.99 × 2 and minority 1.00, 0.99 × 2, 0.69 × 2.", "The electrons with a U may settle in several states, and this is the lowest that a search found in this cell.", "It has no gap, as the valence and conduction bands overlap, by at least 0.15 eV.", "The crystal comes out as a metal with its U, which suits insulators: a U favours moments, and an order of charges or orbitals that would open a gap can be missed."]}, "run_times": {"relaxation_and_ground_state": ["The learned potential PET-MAD, first guess at the structure, which DFT may not use (10 atoms): 9 s on 4 vCPUs (AMD EPYC).", "r²SCAN+U single point, 21 runs (10 atoms): from 12 s to 75 s (both of those: 98 k-points, spin-polarised) on 4 vCPUs (Intel Xeon), summing to 11 min.", "r²SCAN+U single point, 7 runs (spin-polarised): from 16 s (20 atoms, 196 k-points, light settings) to 37 s (20 atoms, 500 k-points) on 16 vCPUs (Intel Xeon), summing to 2.6 min.", "r²SCAN+U search for the lowest filling of the orbitals, 2 runs (10 atoms, 3×3×3 k-mesh, spin-polarised, light settings): 11 to 66 s each on 4 vCPUs (Intel Xeon).", "r²SCAN+U relaxation, 2 runs (spin-polarised): 29 s (10 atoms, 432 k-points, 6 steps) and 81 s (20 atoms, 500 k-points, 5 steps) on 16 vCPUs (Intel Xeon).", "r²SCAN+U single point with band energies, 5 runs (10 atoms, 10×10×10 k-mesh, spin-polarised): from 13 s (bands at 10 k-points) to 66 s (bands at 672 k-points) on 16 vCPUs, summing to 3.2 min.", "Together these used 2.9 vCPU-hours."]}}